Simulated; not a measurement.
{"property": "how strain changes a hop's barrier", "host": "rock-salt ZrN", "formula": "ZrN", "defect": "C on a site of N paired with a vacancy of N", "symbol": "C_N–v_N", "method": "Plane-wave PAW DFT, in a supercell of 128 sites with 4×4×4 k-points, Methfessel–Paxton smearing of 0.2 eV and the defect's own symmetry, at 0 K and without vibrations, dispersion or spin–orbit coupling. The starts are the lowest form and the highest saddle of the lowest path for long-range travel that a search with elastic bands had found in r²SCAN, without strain and with an older build. That path keeps the vacancy within 4.6 Å of the guest. PBEsol relaxed the atoms to 0.005 eV/Å without strain, and to 0.01 at each strain of the series. The saddle, to twice those forces, came from a minimum-mode search on 2×2×2 k-points that tested its curvature and order once but not its ends, and was mostly followed by relaxations across that mode and our own Newton steps along it. r²SCAN and RPBE each moved the atoms again, without strain. Each method has its own lattice and elastic constants, and its cutoff's middle is 510 eV in PBEsol, 570 eV in r²SCAN and 510 eV in RPBE. Each relaxed cell was searched for lower electronic states of that symmetry. A strained one starts from the unstrained structure and magnetic order, so another form may come lower under strain. Dipoles come from the stress less the perfect supercell's, averaged over the defect's own symmetry.", "known_error": "This kind missed its check against measurements. The main methods missed five measured migration volumes, all small and four of them in metals, by 93% of their mean size on average, and one in its sign. PBEsol came within 15% on average of ten activation volumes of diffusion in Cu, Ag, Au and Al, but those are mostly the vacancy's formation. Five interstitials' anisotropies at rest in bcc metals came within 4% on average, though four were measured only as one range. No compound or saddle's anisotropy was checked. The k-mesh suits the barrier and the migration volume, in which its error mostly cancels, but is coarse for each state's own relaxation volume and dipole. ", "definitions": "Strain and stress are positive in tension. The conventional cell's a lies along x and its b in the plane of x and y, and tensors are listed as xx, yy, zz, yz, xz and xy. The elastic dipole is minus the formation energy's slope in the strain, with the atoms' chemical potentials fixed. The relaxation volume is that energy's slope in the pressure, where 1 Å³ is 6.24 meV/GPa. It's the crystal's change of volume at a fixed number of sites. An atom's listed neighbours are only its nearest, and may leave out bonds that are over about a tenth longer. So these volumes and the series leave out the new site that a vacancy's atom may take elsewhere, which its formation volume and enthalpy would include. The barrier is the saddle's energy over the lowest form's, which needn't lie beside it, and leaves out the defect's formation. The migration dipole is the saddle's less the mean over the lowest form's orientations, and a positive migration volume means that pressure raises the barrier. Under biaxial strain the crystal is a film on the named plane with a free face, and under uniaxial stress a bar along the named direction with free sides, both by linear elasticity. Slopes are for the printed orientation under each equivalent plane or direction. The series takes at each sign the one that lowers the energy most, as if the defect could turn, and does so for the form and the saddle separately, so it gives the easiest copy of this hop, which needn't be enough for long-range travel. The barrier's slopes hold only while a strain splits the lowest form's orientations by less than kT.", "notes": ["Another form lay within 0.15 eV of the lowest, and could fall below it under strain."], "host_crystal": {"space_group": "Fm-3m", "a_b_c_Å": {"PBEsol": [4.552, 4.552, 4.552], "r²SCAN": [4.586, 4.586, 4.586], "RPBE": [4.619, 4.619, 4.619]}, "volume_per_atom_Å3": {"PBEsol": 11.79, "r²SCAN": 12.06, "RPBE": 12.32}, "bulk_modulus_GPa": {"PBEsol": 269, "r²SCAN": 262, "RPBE": 237}, "elastic_constants_in_PBEsol_GPa": {"C11": 582, "C12": 112, "C44": 124}}, "lowest_form": {"structure_in_PBEsol": {"point_group_within_0.04_Å": "4mm", "in_words": "One C has 6 Zr at 2.22 to 2.27 Å, and lies on a site of N, which in the perfect crystal has 6 neighbours at a mean 2.28 Å. A site of N, which in the perfect crystal has 6 neighbours at a mean 2.28 Å, is empty, with 6 Zr at 2.33 to 2.34 Å from its middle.", "nearest_atoms_Å": ["C 0.00 0.00 -2.28", "Zr 0.00 0.00 -0.05", "Zr 0.00 0.00 -4.54", "Zr -2.27 0.00 -2.27", "Zr 0.00 2.27 -2.27", "Zr 0.00 -2.27 -2.27", "Zr 2.27 0.00 -2.27", "Zr 0.00 0.00 4.61", "Zr 0.00 2.34 2.28", "Zr -2.34 0.00 2.28", "Zr 2.34 0.00 2.28", "Zr 0.00 -2.34 2.28"]}, "Bader_charges_and_volumes_in_PBEsol": "C -2.02 e and 12.8 Å³; the perfect host's N -1.87 e and 12.0 Å³; the perfect host's Zr +1.87 e and 11.6 Å³", "elastic_dipole_eV": {"PBEsol": [3.6, 3.6, 3.7, 0.0, 0.0, 0.0], "r²SCAN": [3.8, 3.8, 3.9, 0.0, 0.0, 0.0], "RPBE": [3.4, 3.4, 3.5, 0.0, 0.0, 0.0]}, "relaxation_volume_Å3": {"PBEsol": 2.2, "r²SCAN": 2.3, "RPBE": 2.3}}, "saddle": {"structure_in_PBEsol": {"point_group_within_0.04_Å": "mmm", "in_words": "One C lies between the sites, with 2 Zr at 2.00 Å. A site of N, which in the perfect crystal has 6 neighbours at a mean 2.28 Å, is empty, with 2 Zr at 2.16 Å, 2 Zr at 2.36 Å and 2 Zr at 2.57 Å from its middle. A second has the same distances. The host's other largest moves are Zr by 0.39 Å and Zr by 0.39 Å.", "nearest_atoms_Å": ["C 0.00 0.00 0.00", "Zr -1.41 1.41 0.00", "Zr 1.41 -1.41 0.00", "Zr -1.08 -1.08 -2.15", "Zr 1.08 1.08 -2.15", "Zr -1.08 -1.08 2.15", "Zr 1.08 1.08 2.15", "Zr 1.13 3.50 0.00", "Zr -1.13 -3.50 0.00", "Zr 3.50 1.13 0.00", "Zr -3.50 -1.13 0.00"]}, "Bader_charges_and_volumes_in_PBEsol": "C -1.73 e and 13.9 Å³", "elastic_dipole_eV": {"PBEsol": [21.0, 21.0, -7.8, 0.0, 0.0, -9.4], "r²SCAN": [20.8, 20.8, -6.9, 0.0, 0.0, -9.2], "RPBE": [19.7, 19.7, -5.9, 0.0, 0.0, -8.8]}, "relaxation_volume_Å3": {"PBEsol": 6.8, "r²SCAN": 7.1, "RPBE": 7.6}}, "hop": {"largest_moves_between_its_ends": "C by (2.3, 2.3, 0.0) Å", "barrier_eV": {"PBEsol": 4.73, "r²SCAN": 4.74, "RPBE": 4.47}, "migration_dipole_eV": {"PBEsol": [17.3, 17.3, -11.5, 0.0, 0.0, -9.4], "r²SCAN": [17.0, 17.0, -10.7, 0.0, 0.0, -9.2], "RPBE": [16.3, 16.3, -9.4, 0.0, 0.0, -8.8]}, "migration_volume_Å3": {"PBEsol": 4.6, "r²SCAN": 4.7, "RPBE": 5.2}, "slopes_of_the_barrier": {"meV_per_%_of_biaxial_strain": {"(0 0 1)": {"PBEsol": -390, "r²SCAN": -385, "RPBE": -367}, "(0 1 0), (1 0 0)": {"PBEsol": 9, "r²SCAN": 10, "RPBE": 1}}, "meV_per_%_of_strain_under_uniaxial_stress": {"[1 0 0], [0 1 0]": {"PBEsol": -164, "r²SCAN": -159, "RPBE": -151}, "[0 0 1]": {"PBEsol": 171, "r²SCAN": 167, "RPBE": 152}}}, "classical_rates_with_an_assumed_prefactor_of_1e13_per_s": {"at_400_°C": {"log10_of_hops_per_s": {"PBEsol": -22.4, "r²SCAN": -22.5, "RPBE": -20.5}, "factor_at_1_GPa_of_pressure": {"PBEsol": 0.61, "r²SCAN": 0.6, "RPBE": 0.57}, "range_of_the_methods_in_decades": 2.1}}}, "agreement_of_the_methods": "Each of the defect's volumes and slopes has 3 methods. Of the 7 that aren't close to zero, they agree on every sign, and their range is a median 11% of the largest size.", "series_in_PBEsol": {"hydrostatic_pressure": {"volume_change_%": [-1.5, 0.0, 1.5], "pressure_GPa": [4.17, 0.0, -3.89], "lowest_form": {"mean_distance_from_C_to_its_6_nearest_Zr_Å": [2.253, 2.262, 2.272], "mean_distance_from_an_empty_site_of_N_to_its_neighbours_Å": [2.32, 2.337, 2.355]}, "saddle": {"mean_distance_from_C_to_its_2_nearest_Zr_Å": [1.991, 1.999, 2.007], "mean_distance_from_an_empty_site_of_N_to_its_neighbours_Å": [2.345, 2.36, 2.376]}, "barrier_eV": [4.845, 4.73, 4.614]}, "biaxial_strain_on_(0 0 1)_unless_another_is_named": {"strain_%": [-2.0, -1.0, 0.0, 1.0, 2.0], "stress_GPa": [-14.84, -6.95, 0.0, 6.1, 11.43], "volume_change_per_unit_strain": 1.61, "lowest_form": {"plane": ["(0 0 1)", "(0 0 1)", null, "(0 1 0)", "(0 1 0)"], "mean_distance_from_C_to_its_6_nearest_Zr_Å": [2.239, 2.251, 2.262, 2.272, 2.282], "mean_distance_from_an_empty_site_of_N_to_its_neighbours_Å": [2.299, 2.318, 2.337, 2.355, 2.373]}, "saddle": {"plane": ["(0 1 0)", "(0 1 0)", null, "(0 0 1)", "(0 0 1)"], "mean_distance_from_C_to_its_2_nearest_Zr_Å": [1.993, 1.996, 1.999, 2.017, 2.037], "mean_distance_from_an_empty_site_of_N_to_its_neighbours_Å": [2.326, 2.343, 2.36, 2.375, 2.39]}, "barrier_eV": [4.611, 4.698, 4.73, 4.341, 3.951]}, "uniaxial_stress_along_[1 0 0]_unless_another_is_named": {"strain_%": [-1.0, 0.0, 1.0], "stress_GPa": [-5.77, 0.0, 5.15], "volume_change_per_unit_strain": 0.68, "lowest_form": {"direction": ["[1 0 0]", null, "[0 0 1]"], "mean_distance_from_C_to_its_6_nearest_Zr_Å": [2.258, 2.262, 2.266], "mean_distance_from_an_empty_site_of_N_to_its_neighbours_Å": [2.329, 2.337, 2.344]}, "saddle": {"direction": ["[0 0 1]", null, "[1 0 0]"], "mean_distance_from_C_to_its_2_nearest_Zr_Å": [2.004, 1.999, 2.007], "mean_distance_from_an_empty_site_of_N_to_its_neighbours_Å": [2.352, 2.36, 2.367]}, "barrier_eV": [4.544, 4.73, 4.56]}}, "run_times": ["PBEsol relaxation and search for lower states of the perfect supercell, in the DFT code (128 atoms): 78 s on 32 vCPUs (AMD EPYC).", "PBEsol relaxation and search for lower states, in the DFT code (127 atoms): 1,188 s on 32 vCPUs (Intel Xeon).", "PBEsol relaxations and searches for lower states under strain of the perfect supercell, in the DFT code, 5 runs (128 atoms): 150 to 630 s each on 32 vCPUs (AMD EPYC, Intel Xeon).", "PBEsol relaxations and searches for lower states under strain, in the DFT code, 3 runs (127 atoms): 921 to 1,401 s each on 32 vCPUs (AMD EPYC, Intel Xeon).", "PBEsol saddle search, in the DFT code (127 atoms): 3,140 s on 32 vCPUs (Intel Xeon).", "PBEsol saddle search and search for lower states, in the DFT code (127 atoms): 421 s on 32 vCPUs (Intel Xeon).", "PBEsol saddle searches and searches for lower states under strain, in the DFT code, 3 runs (127 atoms): 419 to 1,153 s each on 32 vCPUs (AMD EPYC, Intel Xeon).", "r²SCAN relaxation and search for lower states of the perfect supercell, in the DFT code (128 atoms): 92 s on 32 vCPUs (AMD EPYC).", "r²SCAN relaxation and search for lower states, in the DFT code (127 atoms): 440 s on 32 vCPUs (AMD EPYC).", "r²SCAN saddle search and search for lower states, in the DFT code (127 atoms): 1,292 s on 32 vCPUs (AMD EPYC).", "RPBE relaxation and search for lower states of the perfect supercell, in the DFT code (128 atoms): 78 s on 32 vCPUs (Intel Xeon).", "RPBE relaxation and search for lower states, in the DFT code (127 atoms): 505 s on 32 vCPUs (Intel Xeon).", "RPBE saddle search and search for lower states, in the DFT code (127 atoms): 412 s on 32 vCPUs (Intel Xeon)."]}